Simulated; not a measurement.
{"formula": "NaV(SO4)2", "space_group": "C2/m", "property": "electronic permittivity and Born charges", "method": {"name": "HSE06 perturbation theory, with the ions held, on the structure from r²SCAN+U (U = 1 eV on V), in its magnetic order and averaged over that order's domains", "program": "dft", "known_error": "In our tests of HSE06 on 15 magnetic insulators, beside four in which it gave no value or didn't finish, the electronic permittivity was typically 6% from the measured one, and no crystal's mean error was much over 10%, except in two compounds of Eu, whose values were 20 and 51% too high."}, "notes": ["The indices and the reflectance, at normal incidence, hold well below the gap and above the vibrations, and the polarisability is by Clausius and Mossotti's relation. A single permittivity is a mean over directions, and the single index and the reflectance follow from the mean electronic permittivity. The principal indices are listed lowest first, and the birefringence is their spread.", "Tensors have x along a and y in the plane of a and b, and a Born tensor is that of the atom at its site's listed position, with a row for each direction of the field. An element's sites are numbered in the structure's order.", "The structure's stability wasn't tested in HSE06.", "The remaining notes are on the crystal's structure and ground state.", "In our tests on oxides, the gap in r²SCAN with a U missed measured ones by 0.5 eV on average, and was about as often too wide as too narrow.", "r²SCAN+U can choose the wrong magnetic order, or give one to a crystal that really has none."], "caution": "The crystal's structure or ground state is in some doubt; see the notes after the results.", "values": {"electronic_permittivity": 2.7, "refractive_index": 1.64, "principal_refractive_indices": [1.59, 1.64, 1.702], "birefringence": 0.112, "reflectance_below_the_gap": 0.059, "electronic_polarisability_Å3_per_formula_unit": 12.8, "electronic_permittivity_tensor": [[2.68, 0, -0.04], [0, 2.9, 0], [-0.04, 0, 2.54]], "born_charges_e": [{"site": "Na", "mean": 1.21, "tensor": [[1.13, 0, 0.08], [0, 1.1, 0], [-0.12, 0, 1.41]]}, {"site": "V", "mean": 3.74, "tensor": [[3.87, 0, -0.71], [0, 4.47, 0], [0.36, 0, 2.9]]}, {"site": "S", "mean": 4.05, "tensor": [[4.08, 0, 0.64], [0, 4.58, 0], [-0.53, 0, 3.49]]}, {"site": "O1", "mean": -1.64, "tensor": [[-2.57, 0, -1.15], [0, -0.95, 0], [-0.7, 0, -1.4]]}, {"site": "O2", "mean": -1.34, "tensor": [[-1.22, 0, 0.3], [0, -1.01, 0], [0.53, 0, -1.8]]}, {"site": "O3", "mean": -1.77, "tensor": [[-1.39, -0.85, 0.27], [-0.89, -2.7, 0.68], [0.29, 0.51, -1.23]]}]}, "structure": {"cell": {"a": 8.081, "b": 5.177, "c": 7.074, "beta": 90.33}, "sites": [["Na", "2a", 0, 0, 0], ["V", "2c", 0, 0, 0.5], ["S", "4i", 0.3588, 0, 0.7214], ["O", "4i", 0.2427, 0, 0.5603], ["O", "4i", 0.2816, 0, 0.9041], ["O", "8j", 0.0313, 0.2667, 0.2965]], "relaxed_in": "r²SCAN+U (U = 1 eV on V)", "starting_structure": "a measured one from the Crystallography Open Database"}, "ground_state": {"method": "r²SCAN+U", "program": "dft", "energy_above_hull_meV_per_atom": 0, "magnetic_order": "antiferromagnetic", "kind_of_order_is_decided_in_this_method": false}, "notes_on_the_results": {"notes": ["The remaining notes are on the crystal's structure and ground state.", "The magnetic order is undecided, since the lowest states are too close to rank with confidence.", "The gap depends on the order: in r²SCAN+U and on the same k-points, another state, with a net moment of 2.0 μB per formula unit, has a gap that is 0.36 eV narrower."]}, "run_times": {"this_property": ["HSE06 single point (24 atoms, 16 k-points, spin-polarised): 4.8 min on 16 vCPUs (AMD EPYC).", "HSE06 DFPT permittivity and Born charges with their ground state (24 atoms, 16 k-points, further k-points of its own for the field's response, spin-polarised): 4.2 min on 32 vCPUs (AMD EPYC).", "Together these used 3.5 vCPU-hours."]}}